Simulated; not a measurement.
{"film": "RuAl", "face": "RuAl(110)", "precursor": "Ru(acac)2(CO)2", "co_reactants": ["Al(CH3CH(CH2)CH3)3"], "abbreviations": {"CH3CH(CH2)CH3": "isobutyl, C4H9", "Hacac": "acetylacetone (enol), C5H8O2", "acac": "acetylacetonate, C5H7O2"}, "about": "A calculated cycle of thermal atomic layer deposition (ALD), in growth on one face of the film itself, so it says nothing of nucleation on another material. Its values are calculated, and use a measurement only where they say so. The precursor and the process may never have been tried, and volatility wasn't calculated. * marks an adsorbed species, (g) a gas and (s) a solid. Formulas show which atoms are joined, and no multiple bonds.", "caveat": "In rev-vdW-DF2's tests of this slab with Cl, CO and an adatom, a finer k-mesh than the energies' moved an energy of adsorption by up to 0.007 eV (0.4%), a wider cell (where the site was the same) by 0.01 eV (0.6%), and more held layers by 0.05 eV (2.7%), where the percentages are of those energies' mean size. The clean slab has no moment in rev-vdW-DF2, but r²SCAN+rVV10 has a magnetic state that is 1 meV an atom lower, which isn't used.", "series": ["Thermal ALD on RuAl(110) with Al(CH3CH(CH2)CH3)3, in which the metal's precursor changes", "Thermal ALD on RuAl(110) from Ru(acac)2(CO)2, in which the co-reactant changes", "Thermal ALD from Ru(acac)2(CO)2 and Al(CH3CH(CH2)CH3)3, in which the film or its face changes"], "conditions": "Ru(acac)2(CO)2 at 10 Pa for 2 s, then Al(CH3CH(CH2)CH3)3 at 100 Pa for 10 s, each followed by 5 s in vacuum.", "method": {"slab": "The slab was cut from the crystal at rev-vdW-DF2's lattice (a = 2.993 Å), and is 6.3 Å thick, with its lowest 50% of atoms held and Al and Ru outermost. In rev-vdW-DF2 its surface energy is 42% above that of the lowest face that was tried, (100), at chemical potentials midway between those of the film's equilibria with its two neighbouring solids.", "dft": "Plane-wave PAW DFT in our DFT code. Each adsorbed fragment and each step was calculated alone on a slab about 11 to 14 Å wide. Learned potentials proposed poses and paths, and rev-vdW-DF2 gave the structures and the adsorbates' harmonic vibrations. r²SCAN+rVV10, optB88-vdW and RPBE are single points on those. optB88-vdW is close kin to rev-vdW-DF2, so their agreement shows little. RPBE has no dispersion, and can leave a molecule unbound on those structures, which acts as a false barrier to its landing, so its kinetics means little for bulky precursors. r²SCAN+rVV10 would make this slab a magnet, so for states with a moment it ran without spin, and rev-vdW-DF2's change with spin was added. ", "network": "The steps were listed by rule: the loss of each ligand, the scissions of small fragments, chosen transfers of H and of ligands, and the ways to volatile products. A step outside that list may be faster. A metal complex or silane that any of our cycles doses is taken only in the pose in which it lands, even where a step makes it on the face. Some have a form that is lower by 0.2 to about 2 eV, so such a step can be far too slow. A larger ligand breaks down only by the one or two routes that a rough search with the learned potential PET-MAD found easiest, and takes H in one order. That choice matters: for one Ru precursor, adding other cycles' carbon fragments cut the growth 7 to 600 times, and the precursor's own deposition thousands of times. The co-reactant by itself runs on all this cycle's steps, which depend on the precursor's ligands, so its own deposit, and whether growth counts as self-limited, can differ greatly between cycles on one face.", "rates": "Harmonic transition-state theory, on the adsorbates' own modes less a saddle's lowest, with those under 50 cm⁻¹ raised to that, and ideal gases with their full entropy. There's no tunnelling, and equivalent paths count once. Diffusion and a molecule's landing in its adsorbed state are assumed to have no barrier. An atom joins or leaves a solid, with no barrier, as a bare adatom. On a flat face a lone one usually lies well above the solid, so the last ligand may leave more easily at a real step or island. A metal atom can also do so with one of the face's O, as at a kink, and in a further run with one halogen. Either can give etching, which may or may not be real. Where DFT's layers of a compound film's own elements, or of Al or Zn, gather into islands, atoms also pass straight between those and the solids, which can speed etching as well as growth, though a step's values are a lone adatom's. Other atoms first have to leave theirs.", "simulation": "Our own mean-field rate equations, with 15 sites a nm² and nothing fitted to measurements, ran from the clean face for up to 100 cycles. Residues can go on building up for thousands, so even a growth that isn't marked as still changing may later fall, or stop. By-products never return, one with a metal, Si or B but no C or H leaves no faster than its vapour pressure in that functional allows (where it isn't also a reactant, and the calculated solids and 100 Pa of O2 can make it up; RPBE's is often many powers of ten above the others', and can give false etching), and the face keeps its structure. In a cycle, residues stay on top and block the face, and a solid that their chemical potentials favour is only noted. The precursor was also run by itself, on the steps that all its cycles on this face share, and once more with its metal's carbides, nitrides, oxides and phosphides free to grow and one atomic layer of the film within reach. Any carbon of its own can also become graphite, with no barrier, in a third such run, and in no other. In those three its own O, and its N except on a nitride, are crowded as its other fragments are. No other solid has a surface of its own, so the model can miss the growth of an oxide that ends a real window. The cycles ended sooner only where they repeated exactly, or were very slow to integrate. Any others are marked as still changing if their deposit varied by over 5% plus 0.005 atoms a nm² in the last 30, unless they swing. A swing's mean can depend on the time steps. The metal and each calculated compound of the film's two elements can grow, with no barrier to nucleation or to mixing, though a bare metal atom reaches a compound only through its pure solid, and one atomic layer of the earlier film can react in each cycle, or in the whole of a reactant's run by itself. Many windows rest on that depth. Bare foreign adatoms that are under 1e-20 a site name no solid, unless the face also holds islands of them, or bare carbon chains.", "crowding": "A fragment's binding weakens as in DFT's layers of it, or of one with the same two or more atoms other than H, and steeply beyond the densest, which a small cell can make too sharp for a large ligand. Any other, and NH3, is raised by the layer's spreading pressure times its van der Waals footprint, and if it's volatile by at most its binding. Any attraction in DFT's layers is left out, unless single atoms gather into islands. A gas with a calculated vapour pressure counts as volatile above 1e-4 Pa, a sharp switch that can itself start or stop the growth. Only this cycle's own layers lend their curves, so another cycle on this face may crowd the same fragment differently. A molecule that may lie on top of the layer takes almost no room, so one that evaporates slowly can pile up past a layer. A metal complex's saddle is raised as its reactants are, and any other by the mean of its two sides. There are no hydrogen bonds between unlike species, so NH3 and H2O are hindered too much. In 5678 of our rev-vdW-DF2 calculations of a fragment or a saddle in a layer of another, made after this rule was chosen, the mean rise was 0.52 eV, and 0.80 eV by this rule, whose mean error was 0.50 eV (77% of the rises' mean size). 40% of those layers were of O, CO, Cl or F, and 75% on pure metals. A full layer can jam, since a step's products need their whole size in it, which can give a false lack of growth. Growth can be very sensitive to those sizes: making one residue 7% smaller cut one cycle's a hundredfold, and giving fragments that differ only in H their own sizes, in place of one, moved some onsets by over 200 K, in several functionals alike. The model also assumes that H crowds only H, that bare metal atoms crowd only each other, that a co-reactant's own O, N, halogen, Si, B, Al or Zn species crowd only each other (but for O beside a halide or oxide precursor), and that all the rest crowd each other. In DFT's layers those groups do crowd each other. The assumption stands in for a real layer's defects and for reactions on top of it, so the groups' amounts can add up to more than a real face holds. One further run has a single group. Where a layer was calculated in two cells, and its lone fragment binds more strongly in the wider one than in the narrower, that gain is left out, as is any smaller repulsion."}, "checks_against_measurements": ["This model missed our pass mark against published processes (70% of each outcome right, and temperatures within 50 K, better than guessing their median and 75% in order). So did an earlier version, whose cases guided its changes. It ran at its own doses, on flat faces, and is fitted to no case, but wasn't built blind to any. Growth counted, self-limited or not, at any temperature that the paper tried, unless one foreign solid stayed favoured. The figures are rev-vdW-DF2's. Its new cases are too few for a pass. Of 6 processes that grew the metal, it grew it in 3, but all of those are just old cases with one more dose. In 6 that grew an oxide or a nitride, it grew no metal, but nothing else either. For 7 precursors, its temperatures of decomposition were a mean 219 K from the published ones (42% of the absolute temperature; +162 K with its sign), or 120 K (23%; +40 K) if their carbon can become graphite, against 85 K for guessing their median. Many of the published ones are only upper bounds, and one is disputed. On the old cases, which are no test of the changes, it grew the metal in 19 of the 24 that did (RPBE in 4, and rev-vdW-DF2 in 2 if every adsorbate crowds every other), and wrongly in 3 of the 11 that didn't. It was off by 78 K (16%; +58 K) in 18 lowest reported temperatures of growth, against 47 K for guessing, and by 267 K (50%; +255 K) in 8 of decomposition, or 126 K (24%; +37 K) with graphite, against 86 K. Temperatures outside 50 to 650 °C count as those ends, and without graphite 9 of the 15 precursors didn't decompose below 650 °C. Most of the processes that grew the metal burn the ligands of Ru, Rh or Ir, and none confirms the model's growth from a chloride, or of a silicide or an aluminide.", "The model also missed our pass mark on published processes for Co, Cu, Ni, Pt, W and four nitrides, with no silicide or aluminide among them. They were listed beforehand, but the model was then changed after runs on closely related cycles, and a few weren't calculated. In rev-vdW-DF2 it grew the metal in 13 of 15 that did (7 if every adsorbate crowds every other, and 4 in RPBE), though two of those were only a Cu precursor's own decomposition. The count stayed at 13 until more of nitrogen's steps were added, which made it 14, but that came after these results had been seen, so the gain is no test. It grew the metal in just 2 of 12 more that had been set aside as poorer tests. It grew a conducting nitride in 2 of 10 that did, and only from 450 °C. Of 28 that gave an oxide, another nitride or nothing, it wrongly grew the conductor in 11 (4 with that crowding), and nothing in 14. With O₂ or O₃ as the only co-reactant, all 12 processes of Co, Cu, Ni and W really gave oxides, but it gave the metal in 7. It was off by a mean 122 K (23% of the absolute temperature; +89 K with its sign) in 11 lowest reported temperatures of growth, most of all on the nitrides, against 79 K for guessing their median. In 11 temperatures of decomposition, many only bounds and none on Cu or Ni, it was off by 264 K (51%; +264 K), or 135 K (26%; +84 K) with graphite, against 66 K. Those figures count as 650 °C the 2 that didn't grow below that, and the 7 that didn't decompose (1 with graphite).", "Against the tabulated enthalpies of 26 whole reactions of 12 precursors (halides, carbonyls and RuO₄), for each molecule of precursor, the mean absolute error was 1.57 eV (47% of the mean size) in rev-vdW-DF2, 1.59 (47%) in r²SCAN+rVV10, 1.94 (57%) in optB88-vdW and 1.76 (52%) in RPBE. Every one was too far uphill in every method, so the methods' spread doesn't show this error. VASP repeated three of them in all but RPBE, and was a further 0.05 to 0.36 eV uphill (2% to 13% of the error). In rev-vdW-DF2, 93 differences between them of over 0.3 eV (5.1 on average) were 15% off, and 95% had the right sign. So rev-vdW-DF2 missed our pass mark (0.5 eV and 15%). For 3 that burn two precursors' ligands, the mean absolute error was 5.53 eV (8.9% of the mean size) in rev-vdW-DF2, 4.46 (7.1%) in r²SCAN+rVV10, 5.67 (9.1%) in optB88-vdW and 4.88 (7.8%) in RPBE. So rev-vdW-DF2 missed our pass mark (the same).", "Against 15 barriers of small molecules on Ru, Rh, Ir and NiAl, derived from measurements (three are those of functionals that match molecular beams, one of them RPBE), the mean absolute error was 0.41 eV (46% of the mean size) in rev-vdW-DF2, 0.50 (55%) in r²SCAN+rVV10, 0.35 (39%) in optB88-vdW and 0.16 (18%) in RPBE. On average rev-vdW-DF2 put the 7 from the gas 0.56 eV (77%) too low, the 5 splittings on the surface 0.29 eV (31%) too low and the 3 recombinations 0.28 eV (22%) too high. In rev-vdW-DF2, 29 differences between them of over 0.2 eV (0.87 on average) were 58% off, and 86% had the right sign. So rev-vdW-DF2 missed our pass mark (0.2 eV and 25%, with differences under 50% off and 85% right in sign). RPBE met it. Trends between faces are barely tested. No measured case had a halogen, a precursor or a large ligand, or was on Mo or a silicide.", "Against 9 binding energies of H, O and small molecules on Ru, Rh and Ir, derived from measurements, the mean absolute error was 0.33 eV (29% of the mean size) in rev-vdW-DF2, 0.49 (43%) in r²SCAN+rVV10, 0.33 (29%) in optB88-vdW and 0.29 (25%) in RPBE. In rev-vdW-DF2, all of them were too strong. RPBE's error is mostly that of NH₃ and two alkanes, which it binds too weakly or not at all. In rev-vdW-DF2, 7 differences between them of over 0.2 eV (0.61 on average) were 25% off, and 100% had the right sign. So rev-vdW-DF2 missed our pass mark (0.2 eV and 25%, with differences under 50% off and 85% right in sign). Trends between faces are barely tested. No measured case had a halogen, a precursor or a large ligand, or was on Mo or a compound."], "this_network": {"fragments": 114, "steps": {"with a saddle": 149, "with no saddle on their lowest proposed path": 2, "with an estimated top": 2, "dropped, since a fragment of theirs falls apart by itself": 1}, "layers": 14}, "how_steps_are_given": "Each functional's list is the reaction energy and the barrier (electronic, in eV), and log10 of the rate constant per second at 200, 300 and 400 °C. All are for the bare face, and count from reactants that lie apart, so crowding changes them. A rate is the constant times each reactant's coverage, and a landing's is for one site at its dose's pressure. The bonds and the prefactor are rev-vdW-DF2's, and the prefactor goes with the electronic barrier at 300 °C. The lists of fastest steps rank only scissions, chosen transfers and desorption, and not additions or most other reverse steps, which may be faster.", "cycle": {"simulation": "rev-vdW-DF2's at 400 °C", "outcome": "no growth of RuAl, with solid C favoured", "route": "A closed route for one unit of film, which doesn't run at any useful rate. It's pieced together from the commonest steps in any of that simulation's cycles, with a preference for taking up a co-reactant and for ordinary by-products.", "net": {"reaction": "Ru(acac)2(CO)2(g) + Al(CH3CH(CH2)CH3)3(g) → RuAl(s) + 9/2 CH3C(CH2)CH3(g) + 6 CO(g) + 5/2 H2(g)", "electronic energy, and free energy at 200, 300 and 400 °C with each gas at 1 bar, in eV": {"rev-vdW-DF2": [7.86, -1.24, -2.9, -4.55], "r²SCAN+rVV10": [8.71, -0.39, -2.04, -3.69], "optB88-vdW": [7.84, -1.26, -2.92, -4.56], "RPBE": [5.47, -3.63, -5.28, -6.93]}, "agreement": "The functionals agree on the sign at 300 °C, where they differ by up to 3.24 eV, or 99% of its mean size.", "by_other_methods": {"about": "Enthalpy at 298 K, partly from measurement. The gases and the solid's free atoms are in each method, in Gaussians, with rev-vdW-DF2's vibrations. The atoms condense by their elements' measured enthalpies of sublimation (CRC Handbook, 2000), and a compound forms from its elements in rev-vdW-DF2. It has no spin–orbit coupling, whose lowering of a heavy atom would put deposition further downhill. No rate or simulation uses it. Against the tabulated enthalpies of 12 reductions of gaseous halides and oxides by H₂, the mean absolute error was 0.46 eV (20% of the mean size) in ωB97M-V, 0.55 (23%) in ωB97M(2) and 0.35 (15%) in CCSD(T). So ωB97M-V missed our pass mark (0.5 eV and 15%). On the 26 reactions by which the slabs' methods were checked, the mean absolute error was 0.72 eV (21% of the mean size) in ωB97M-V, 0.85 (25%) in ωB97M(2) and 0.32 (9.4%) in CCSD(T). On the 3 that burn ligands, the mean absolute error was 1.68 eV (2.7% of the mean size) in ωB97M-V, 1.68 (2.7%) in ωB97M(2) and 0.32 (2.1%) in CCSD(T) (on the 1 that gave a value). No scored case had Rh or Ir.", "enthalpy_at_25_°C_eV": {"CCSD(T)": 4.65, "ωB97M-V": 4.87, "ωB97M(2)": 5.38}}}, "doses": [{"dose": "Ru(acac)2(CO)2", "sum": "Ru(acac)2(CO)2(g) + Al* → RuAl(s) + 3/2 CCHCC* + 6 CO(g) + 5/2 H2(g) + 15/2 H*", "steps": [{"step": "Ru(acac)2(CO)2(g) → Ru(acac)2(CO)2*", "rev-vdW-DF2": [-3.11, 0.0, 3.6, 3.6, 3.6], "r²SCAN+rVV10": [-3.69, 0.0, 3.6, 3.6, 3.6], "optB88-vdW": [-3.01, 0.0, 3.6, 3.6, 3.6], "RPBE": [0.2, 0.2, -6.9, -6.7, -6.5]}, {"step": "Ru(acac)2(CO)2* → Ru(CH3C(O)CHC(CH2)O)(acac)(CO)2* + H*", "rev-vdW-DF2": [-1.2, 0.06, 13.0, 13.1, 13.1], "r²SCAN+rVV10": [-1.36, 0.06, 13.0, 13.1, 13.1], "optB88-vdW": [-1.04, 0.09, 12.7, 12.8, 12.9], "RPBE": [-0.33, 0.11, 12.5, 12.6, 12.7], "bonds_at_the_saddle": "C–H 1.45 Å", "log10_prefactor": 13.6}, {"step": "Ru(CH3C(O)CHC(CH2)O)(acac)(CO)2* → Ru(acac)(CO)2* + CH3C(O)CHC(CH2)O*", "rev-vdW-DF2": [-0.6, 0.62, 8.2, 9.3, 10.2], "r²SCAN+rVV10": [-0.4, 0.71, 7.1, 8.5, 9.4], "optB88-vdW": [-0.58, 0.51, 9.3, 10.3, 11.0], "RPBE": [-1.09, 0.0, 13.0, 13.1, 13.1], "bonds_at_the_saddle": "Ru–O 2.67 Å", "log10_prefactor": 14.7}, {"step": "Ru(acac)(CO)2* → Ru(acac)(CO)* + CO*", "rev-vdW-DF2": [-0.36, 0.54, 6.6, 7.5, 8.2], "r²SCAN+rVV10": [-0.49, 0.24, 9.7, 10.1, 10.4], "optB88-vdW": [-0.29, 0.59, 6.1, 7.1, 7.8], "RPBE": [-0.17, 0.91, 2.6, 4.3, 5.4], "bonds_at_the_saddle": "Ru–O 2.69 Å", "log10_prefactor": 12.3}, {"step": "Ru(acac)(CO)* → Ru(acac)* + CO*", "rev-vdW-DF2": [-0.03, 0.52, 7.8, 8.9, 9.6], "r²SCAN+rVV10": [0.06, 0.59, 7.1, 8.2, 9.1], "optB88-vdW": [-0.08, 0.5, 8.0, 9.0, 9.7], "RPBE": [-0.27, 0.4, 9.1, 9.9, 10.5], "bonds_at_the_saddle": "Ru–C 2.95 Å", "log10_prefactor": 13.4}, {"step": "Ru(acac)* → Ru(CH3C(O)CHC(CH2)O)* + H*", "rev-vdW-DF2": [-0.5, 0.27, 11.1, 11.3, 11.5], "r²SCAN+rVV10": [-0.69, 0.17, 12.1, 12.1, 12.2], "optB88-vdW": [-0.34, 0.36, 10.1, 10.5, 10.8], "RPBE": [-0.29, 0.46, 9.0, 9.6, 10.0], "bonds_at_the_saddle": "C–H 1.44 Å", "log10_prefactor": 13.6}, {"step": "Ru(CH3C(O)CHC(CH2)O)* → Ru* + CH3C(O)CHC(CH2)O*", "rev-vdW-DF2": [0.28, 0.7, 5.6, 6.9, 7.9], "r²SCAN+rVV10": [0.34, 0.7, 5.5, 6.9, 7.8], "optB88-vdW": [0.21, 0.61, 6.5, 7.7, 8.5], "RPBE": [0.36, 0.79, 4.6, 6.1, 7.2], "bonds_at_the_saddle": "Ru–O 2.33 Å", "log10_prefactor": 13.1}, {"step": "CH3C(O)CHC(CH2)O* → CH2C(O)CHC(CH2)O* + H*", "times": "2", "rev-vdW-DF2": [-0.16, 0.41, 9.8, 10.3, 10.7], "r²SCAN+rVV10": [-0.25, 0.29, 11.1, 11.4, 11.6], "optB88-vdW": [-0.07, 0.53, 8.6, 9.3, 9.8], "RPBE": [0.04, 0.47, 9.2, 9.8, 10.2], "bonds_at_the_saddle": "C–H 1.42 Å", "log10_prefactor": 13.9}, {"step": "CH2C(O)CHC(CH2)O* → CH2C(O)CHC(CH)O* + H*", "times": "2", "rev-vdW-DF2": [-0.18, 0.29, 11.3, 11.6, 11.8], "r²SCAN+rVV10": [-0.35, 0.21, 12.2, 12.4, 12.5], "optB88-vdW": [-0.13, 0.35, 10.6, 11.1, 11.4], "RPBE": [-0.26, 0.22, 12.1, 12.3, 12.4], "bonds_at_the_saddle": "C–H 1.61 Å", "log10_prefactor": 14.2}, {"step": "CH2C(O)CHC(CH)O* → CH2CCHC(CH)O* + O*", "times": "2", "rev-vdW-DF2": [-0.4, 0.85, 4.6, 6.1, 7.1], "r²SCAN+rVV10": [-0.44, 0.8, 5.2, 6.5, 7.5], "optB88-vdW": [-0.42, 0.88, 4.3, 5.8, 6.9], "RPBE": [-0.23, 0.94, 3.6, 5.2, 6.4], "bonds_at_the_saddle": "C–O 1.91 Å", "log10_prefactor": 13.5}, {"step": "CH2CCHC(CH)O* → CH2CCHCO* + CH*", "times": "2", "rev-vdW-DF2": [-0.32, 0.49, 8.3, 9.2, 9.8], "r²SCAN+rVV10": [-0.53, 0.4, 9.3, 10.0, 10.5], "optB88-vdW": [-0.2, 0.56, 7.6, 8.6, 9.3], "RPBE": [-0.36, 0.5, 8.3, 9.1, 9.8], "bonds_at_the_saddle": "C–C 1.99 Å", "log10_prefactor": 13.5}, {"step": "CH2CCHCO* → CHCCHCO* + H*", "times": "2", "rev-vdW-DF2": [-0.62, 0.08, 13.0, 13.0, 13.1], "r²SCAN+rVV10": [-0.71, 0.07, 13.0, 13.1, 13.1], "optB88-vdW": [-0.58, 0.12, 12.5, 12.6, 12.7], "RPBE": [-0.58, 0.1, 12.7, 12.8, 12.9], "bonds_at_the_saddle": "C–H 1.47 Å", "log10_prefactor": 13.7}, {"step": "CHCCHCO* → CHCCH* + CO*", "times": "2", "rev-vdW-DF2": [-0.19, 0.71, 6.3, 7.6, 8.5], "r²SCAN+rVV10": [-0.2, 0.75, 5.9, 7.3, 8.2], "optB88-vdW": [-0.2, 0.71, 6.3, 7.6, 8.5], "RPBE": [-0.5, 0.47, 8.9, 9.7, 10.3], "bonds_at_the_saddle": "C–C 1.81 Å", "log10_prefactor": 13.9}, {"step": "CHCCH* → CHCC* + H*", "times": "2", "rev-vdW-DF2": [-0.28, 0.6, 8.1, 9.0, 9.7], "r²SCAN+rVV10": [-0.42, 0.56, 8.5, 9.4, 10.0], "optB88-vdW": [-0.26, 0.63, 7.8, 8.8, 9.5], "RPBE": [-0.22, 0.66, 7.4, 8.5, 9.3], "bonds_at_the_saddle": "C–H 1.53 Å", "log10_prefactor": 14.3}, {"step": "CHCC* → CCC* + H*", "times": "2", "rev-vdW-DF2": [0.17, 0.91, 4.9, 6.4, 7.4], "r²SCAN+rVV10": [0.06, 0.89, 5.1, 6.6, 7.6], "optB88-vdW": [0.23, 0.98, 4.1, 5.7, 6.9], "RPBE": [0.24, 0.98, 4.1, 5.8, 6.9], "bonds_at_the_saddle": "C–H 1.55 Å", "log10_prefactor": 14.4}, {"step": "CCC* → C2* + C*", "times": "1/2", "rev-vdW-DF2": [-0.3, 1.0, 2.8, 4.6, 5.9], "r²SCAN+rVV10": [-0.37, 1.02, 2.6, 4.4, 5.7], "optB88-vdW": [-0.32, 1.0, 2.7, 4.6, 5.9], "RPBE": [-0.2, 1.02, 2.6, 4.4, 5.7], "bonds_at_the_saddle": "C–C 1.98 Å", "log10_prefactor": 13.4}, {"step": "C2* → 2 C*", "times": "1/2", "rev-vdW-DF2": [-0.73, 1.11, 1.5, 3.5, 4.9], "r²SCAN+rVV10": [-0.88, 1.13, 1.3, 3.4, 4.8], "optB88-vdW": [-0.63, 1.2, 0.5, 2.7, 4.2], "RPBE": [-0.8, 1.32, -0.7, 1.7, 3.4], "bonds_at_the_saddle": "C–C 1.94 Å", "log10_prefactor": 13.3}, {"step": "CH* → C* + H*", "times": "2", "rev-vdW-DF2": [-0.02, 0.95, 4.3, 5.9, 7.0], "r²SCAN+rVV10": [-0.11, 0.96, 4.2, 5.8, 6.9], "optB88-vdW": [0.02, 1.0, 3.8, 5.5, 6.6], "RPBE": [0.03, 1.01, 3.7, 5.4, 6.6], "bonds_at_the_saddle": "C–H 1.61 Å", "log10_prefactor": 14.3}, {"step": "CCC* + C* → CCCC*", "times": "3/2", "rev-vdW-DF2": [0.07, 1.35, -1.5, 1.0, 2.8], "r²SCAN+rVV10": [0.18, 1.47, -2.8, 0.0, 1.9], "optB88-vdW": [0.06, 1.36, -1.6, 0.9, 2.7], "RPBE": [0.12, 1.35, -1.5, 1.0, 2.8], "bonds_at_the_saddle": "C–C 1.96 Å", "log10_prefactor": 12.9}, {"step": "CCCC* + H* → CCHCC*", "times": "3/2", "rev-vdW-DF2": [-0.18, 0.91, 3.3, 5.0, 6.2], "r²SCAN+rVV10": [-0.07, 1.01, 2.3, 4.2, 5.5], "optB88-vdW": [-0.24, 0.92, 3.3, 5.0, 6.2], "RPBE": [-0.33, 0.9, 3.5, 5.2, 6.4], "bonds_at_the_saddle": "C–H 1.51 Å", "log10_prefactor": 13.1}, {"step": "C* + O* → CO*", "times": "2", "rev-vdW-DF2": [0.01, 1.74, -5.5, -2.3, 0.0], "r²SCAN+rVV10": [0.24, 1.99, -8.2, -4.5, -1.9], "optB88-vdW": [-0.01, 1.74, -5.5, -2.3, 0.0], "RPBE": [-0.45, 1.68, -4.8, -1.7, 0.5], "bonds_at_the_saddle": "C–O 1.71 Å", "log10_prefactor": 13.0}, {"step": "CO* → CO(g)", "times": "6", "rev-vdW-DF2": [2.26, 2.26, -7.7, -3.7, -0.9], "r²SCAN+rVV10": [2.42, 2.42, -9.4, -5.1, -2.1], "optB88-vdW": [2.2, 2.2, -7.1, -3.2, -0.5], "RPBE": [1.9, 1.9, -3.9, -0.5, 1.8], "log10_prefactor": 16.2}, {"step": "2 H* → H2*", "times": "5/2", "rev-vdW-DF2": [0.52, 0.54, 7.8, 8.9, 9.7], "r²SCAN+rVV10": [0.66, 0.67, 6.3, 7.7, 8.7], "optB88-vdW": [0.5, 0.53, 8.0, 9.1, 9.9], "RPBE": [0.49, 0.51, 8.1, 9.2, 10.0], "bonds_at_the_saddle": "H–H 1.18 Å", "log10_prefactor": 13.7}, {"step": "H2* → H2(g)", "times": "5/2", "rev-vdW-DF2": [0.78, 0.78, 6.4, 7.8, 8.7], "r²SCAN+rVV10": [0.94, 0.94, 4.7, 6.4, 7.5], "optB88-vdW": [0.69, 0.69, 7.4, 8.6, 9.4], "RPBE": [0.56, 0.56, 8.7, 9.7, 10.4], "log10_prefactor": 14.7}, {"step": "Ru* → Ru(s)", "reaction_energy_eV": {"rev-vdW-DF2": -1.53, "r²SCAN+rVV10": -1.58, "optB88-vdW": -1.46, "RPBE": -1.42}}, {"step": "Ru(s) + Al* → RuAl(s)", "reaction_energy_eV": {"rev-vdW-DF2": -0.38, "r²SCAN+rVV10": -0.54, "optB88-vdW": -0.37, "RPBE": -0.63}}]}, {"dose": "Al(CH3CH(CH2)CH3)3", "sum": "Al(CH3CH(CH2)CH3)3(g) + 3/2 CCHCC* + 15/2 H* → Al* + 9/2 CH3C(CH2)CH3(g)", "steps": [{"step": "Al(CH3CH(CH2)CH3)3(g) → Al(CH3CH(CH2)CH3)3*", "rev-vdW-DF2": [-2.67, 0.0, 4.8, 4.7, 4.7], "r²SCAN+rVV10": [-3.06, 0.0, 4.8, 4.7, 4.7], "optB88-vdW": [-2.66, 0.0, 4.8, 4.7, 4.7], "RPBE": [-0.14, 0.0, -0.3, -0.6, -0.8]}, {"step": "Al(CH3CH(CH2)CH3)3* → Al(CH3CH(CH2)CH3)2* + CH3CH(CH2)CH3*", "rev-vdW-DF2": [-0.38, 0.17, 12.3, 12.6, 12.8], "r²SCAN+rVV10": [-0.48, 0.23, 11.7, 12.1, 12.3], "optB88-vdW": [-0.22, 0.18, 12.2, 12.5, 12.7], "RPBE": [-0.51, 0.1, 13.0, 13.1, 13.1], "bonds_at_the_saddle": "Al–C 3.21 Å", "log10_prefactor": 14.0}, {"step": "Al(CH3CH(CH2)CH3)2* → Al(CH3CH(CH2)CH3)* + CH3CH(CH2)CH3*", "rev-vdW-DF2": [-0.33, 0.16, 10.6, 10.9, 11.1], "r²SCAN+rVV10": [-0.42, 0.17, 10.4, 10.7, 11.0], "optB88-vdW": [-0.2, 0.14, 10.7, 11.0, 11.2], "RPBE": [-0.42, 0.14, 10.7, 11.0, 11.2], "bonds_at_the_saddle": "Al–C 2.50 Å", "log10_prefactor": 12.3}, {"step": "Al(CH3CH(CH2)CH3)* → Al* + CH3CH(CH2)CH3*", "rev-vdW-DF2": [0.07, 0.85, 3.9, 5.4, 6.4], "r²SCAN+rVV10": [0.02, 0.93, 3.0, 4.6, 5.8], "optB88-vdW": [0.25, 0.93, 3.0, 4.6, 5.8], "RPBE": [0.7, 1.26, -0.5, 1.7, 3.3], "bonds_at_the_saddle": "Al–C 2.51 Å", "log10_prefactor": 12.8}, {"step": "CH3CH(CH2)CH3* → CH3C(CH2)CH3* + H*", "times": "3", "rev-vdW-DF2": [-0.44, 0.09, 13.0, 13.0, 13.1], "r²SCAN+rVV10": [-0.46, 0.09, 12.9, 13.0, 13.0], "optB88-vdW": [-0.42, 0.11, 12.7, 12.8, 12.9], "RPBE": [-0.34, 0.13, 12.5, 12.6, 12.7], "bonds_at_the_saddle": "C–H 1.53 Å", "log10_prefactor": 13.8}, {"step": "CCHCC* → CCCC* + H*", "times": "3/2", "rev-vdW-DF2": [0.18, 1.1, 2.6, 4.4, 5.7], "r²SCAN+rVV10": [0.07, 1.08, 2.8, 4.6, 5.8], "optB88-vdW": [0.24, 1.15, 2.0, 3.9, 5.3], "RPBE": [0.33, 1.23, 1.2, 3.2, 4.7], "bonds_at_the_saddle": "C–H 1.51 Å", "log10_prefactor": 14.0}, {"step": "CCCC* → CCC* + C*", "times": "3/2", "rev-vdW-DF2": [-0.07, 1.28, 0.2, 2.5, 4.1], "r²SCAN+rVV10": [-0.18, 1.29, 0.1, 2.4, 4.1], "optB88-vdW": [-0.06, 1.31, -0.1, 2.2, 3.9], "RPBE": [-0.12, 1.23, 0.7, 2.9, 4.5], "bonds_at_the_saddle": "C–C 1.96 Å", "log10_prefactor": 13.7}, {"step": "CCC* + H* → CHCC*", "times": "3/2", "rev-vdW-DF2": [-0.17, 0.74, 5.5, 6.9, 7.9], "r²SCAN+rVV10": [-0.06, 0.83, 4.5, 6.1, 7.2], "optB88-vdW": [-0.23, 0.75, 5.4, 6.8, 7.8], "RPBE": [-0.24, 0.74, 5.5, 6.9, 7.9], "bonds_at_the_saddle": "C–H 1.55 Å", "log10_prefactor": 13.4}, {"step": "CHCC* + H* → CH2CC*", "times": "3/2", "rev-vdW-DF2": [0.17, 0.64, 6.0, 7.3, 8.1], "r²SCAN+rVV10": [0.34, 0.75, 4.9, 6.3, 7.3], "optB88-vdW": [0.1, 0.65, 5.9, 7.2, 8.1], "RPBE": [0.06, 0.63, 6.2, 7.4, 8.3], "bonds_at_the_saddle": "C–H 1.52 Å", "log10_prefactor": 12.9}, {"step": "CH2CC* + H* → CH3CC*", "times": "3/2", "rev-vdW-DF2": [-0.13, 0.63, 6.2, 7.5, 8.3], "r²SCAN+rVV10": [-0.04, 0.66, 6.0, 7.2, 8.1], "optB88-vdW": [-0.2, 0.65, 6.0, 7.3, 8.2], "RPBE": [-0.21, 0.61, 6.5, 7.7, 8.5], "bonds_at_the_saddle": "C–H 1.61 Å", "log10_prefactor": 13.0}, {"step": "C* + H* → CH*", "times": "3/2", "rev-vdW-DF2": [0.02, 0.97, 2.9, 4.8, 6.0], "r²SCAN+rVV10": [0.11, 1.08, 1.9, 3.9, 5.3], "optB88-vdW": [-0.02, 0.98, 2.9, 4.7, 6.0], "RPBE": [-0.03, 0.98, 2.9, 4.7, 6.0], "bonds_at_the_saddle": "C–H 1.61 Å", "log10_prefactor": 13.3}, {"step": "CH3CC* + CH* → CH3C(C)CH*", "times": "3/2", "rev-vdW-DF2": [0.34, 1.09, 1.0, 3.0, 4.5], "r²SCAN+rVV10": [0.44, 1.18, 0.0, 2.2, 3.8], "optB88-vdW": [0.32, 1.09, 1.0, 3.0, 4.5], "RPBE": [0.23, 1.06, 1.4, 3.3, 4.7], "bonds_at_the_saddle": "C–C 1.96 Å", "log10_prefactor": 12.6}, {"step": "CH3C(C)CH* + H* → CH3C(C)CH2*", "times": "3/2", "rev-vdW-DF2": [0.04, 0.63, 6.2, 7.4, 8.2], "r²SCAN+rVV10": [0.19, 0.73, 5.1, 6.5, 7.5], "optB88-vdW": [-0.03, 0.63, 6.2, 7.4, 8.2], "RPBE": [-0.07, 0.61, 6.3, 7.5, 8.3], "bonds_at_the_saddle": "C–H 1.56 Å", "log10_prefactor": 12.9}, {"step": "CH3C(C)CH2* + H* → CH3C(C)CH3*", "times": "3/2", "rev-vdW-DF2": [0.29, 0.92, 2.9, 4.6, 5.8], "r²SCAN+rVV10": [0.42, 1.0, 2.0, 3.9, 5.2], "optB88-vdW": [0.2, 0.9, 3.0, 4.7, 5.9], "RPBE": [0.13, 0.92, 2.9, 4.6, 5.8], "bonds_at_the_saddle": "C–H 1.34 Å", "log10_prefactor": 12.7}, {"step": "CH3C(C)CH3* + H* → CH3C(CH)CH3*", "times": "3/2", "rev-vdW-DF2": [0.5, 0.76, 4.3, 5.8, 6.8], "r²SCAN+rVV10": [0.63, 0.88, 3.0, 4.7, 5.9], "optB88-vdW": [0.44, 0.76, 4.3, 5.7, 6.8], "RPBE": [0.52, 0.79, 4.0, 5.5, 6.6], "bonds_at_the_saddle": "C–H 1.34 Å", "log10_prefactor": 12.5}, {"step": "CH3C(CH)CH3* + H* → CH3C(CH2)CH3*", "times": "3/2", "rev-vdW-DF2": [0.14, 0.44, 8.4, 9.2, 9.8], "r²SCAN+rVV10": [0.24, 0.54, 7.3, 8.3, 9.1], "optB88-vdW": [0.09, 0.44, 8.3, 9.2, 9.8], "RPBE": [0.09, 0.43, 8.4, 9.3, 9.9], "bonds_at_the_saddle": "C–H 1.60 Å", "log10_prefactor": 13.1}, {"step": "CH3C(CH2)CH3* → CH3C(CH2)CH3(g)", "times": "9/2", "rev-vdW-DF2": [1.28, 1.28, 4.2, 6.5, 8.1], "r²SCAN+rVV10": [1.46, 1.46, 2.3, 4.9, 6.8], "optB88-vdW": [1.2, 1.2, 5.0, 7.2, 8.7], "RPBE": [0.19, 0.19, 13.0, 13.1, 13.1], "log10_prefactor": 17.8}]}]}, "competing_reactions": {"fastest_steps_of_each_reactant_and_ligand": {"Ru(acac)2(CO)2*": [{"step": "Ru(acac)2(CO)2* → Ru(CH3C(O)CHC(CH2)O)(acac)(CO)2* + H*", "values": "as above"}, {"step": "Ru(acac)2(CO)2* → Ru(acac)2(CO)* + CO*", "rev-vdW-DF2": [-1.42, 0.45, 8.2, 9.2, 9.9], "r²SCAN+rVV10": [-1.41, 0.51, 7.6, 8.7, 9.5], "optB88-vdW": [-1.36, 0.38, 9.0, 9.9, 10.5], "RPBE": [-1.05, 0.1, 11.9, 12.3, 12.5], "bonds_at_the_saddle": "Ru–C 2.77 Å", "log10_prefactor": 13.2}, {"step": "Ru(acac)2(CO)2* → Ru(acac)(CO)2* + acac*", "note": "Its top is the highest of several saddles.", "rev-vdW-DF2": [-1.62, 0.67, 6.0, 7.3, 8.2], "r²SCAN+rVV10": [-1.44, 0.8, 4.6, 6.2, 7.2], "optB88-vdW": [-1.52, 0.73, 5.3, 6.7, 7.7], "RPBE": [-1.4, 0.59, 6.9, 8.0, 8.8], "bonds_at_the_saddle": "Ru–O 2.59 Å", "log10_prefactor": 13.2}, {"step": "Ru(acac)2(CO)2* → Ru(acac)2(CO)2(g)", "rev-vdW-DF2": [3.11, 3.11, -11.7, -5.8, -1.6], "r²SCAN+rVV10": [3.69, 3.69, -17.9, -10.9, -6.0], "optB88-vdW": [3.01, 3.01, -10.6, -4.9, -0.9], "RPBE": [-0.2, 0.0, 13.0, 13.1, 13.1], "log10_prefactor": 21.6}], "Al(CH3CH(CH2)CH3)3*": [{"step": "Al(CH3CH(CH2)CH3)3* → Al(CH3CH(CH2)CH3)2* + CH3CH(CH2)CH3*", "values": "as above"}, {"step": "Al(CH3CH(CH2)CH3)3* → Al(CH3CH(CH2)CH3)3(g)", "rev-vdW-DF2": [2.67, 2.67, -8.9, -3.8, -0.3], "r²SCAN+rVV10": [3.06, 3.06, -13.0, -7.2, -3.2], "optB88-vdW": [2.66, 2.66, -8.8, -3.8, -0.3], "RPBE": [0.14, 0.14, 13.0, 13.1, 13.1], "log10_prefactor": 19.6}], "acac*": [{"step": "acac* → CH3C(O)CHC(CH2)O* + H*", "rev-vdW-DF2": [-0.18, 0.48, 8.9, 9.6, 10.1], "r²SCAN+rVV10": [-0.32, 0.3, 10.8, 11.2, 11.4], "optB88-vdW": [-0.11, 0.57, 7.9, 8.8, 9.4], "RPBE": [-0.02, 0.64, 7.1, 8.1, 8.8], "bonds_at_the_saddle": "C–H 1.52 Å", "log10_prefactor": 13.8}, {"step": "acac* → CH3CCHC(CH3)O* + O*", "rev-vdW-DF2": [-0.51, 0.51, 8.3, 9.1, 9.8], "r²SCAN+rVV10": [-0.71, 0.58, 7.5, 8.5, 9.2], "optB88-vdW": [-0.53, 0.45, 8.9, 9.6, 10.2], "RPBE": [-0.45, 0.55, 7.8, 8.8, 9.5], "bonds_at_the_saddle": "C–O 1.94 Å", "log10_prefactor": 13.6}, {"step": "acac* → CH3C(CH)O* + CH3CO*", "rev-vdW-DF2": [-0.35, 0.74, 6.1, 7.4, 8.3], "r²SCAN+rVV10": [-0.51, 0.77, 5.7, 7.1, 8.1], "optB88-vdW": [-0.3, 0.77, 5.8, 7.1, 8.1], "RPBE": [-0.47, 0.64, 7.1, 8.3, 9.1], "bonds_at_the_saddle": "C–C 1.81 Å", "log10_prefactor": 13.9}], "CO*": [{"step": "CO* → C* + O*", "rev-vdW-DF2": [-0.01, 1.72, -5.9, -2.8, -0.6], "r²SCAN+rVV10": [-0.24, 1.76, -6.2, -3.1, -0.8], "optB88-vdW": [0.01, 1.74, -6.1, -3.0, -0.8], "RPBE": [0.45, 2.13, -10.2, -6.3, -3.6], "bonds_at_the_saddle": "C–O 1.71 Å", "log10_prefactor": 12.4}, {"step": "CO* → CO(g)", "values": "as above"}], "CH3CH(CH2)CH3*": [{"step": "CH3CH(CH2)CH3* → CH3C(CH2)CH3* + H*", "values": "as above"}]}, "the_precursor_alone": {"about": "One dose and purge of the precursor on the clean face at 400 °C, in rev-vdW-DF2's simulation.", "gases_given_off_less_taken_up_per_nm2": {"H2(g)": 15, "CO(g)": 13, "Ru(acac)2(CO)2(g)": -2.2, "CO2(g)": 0.11}, "left_on_each_nm2": {"CCCC*": 2.9, "C*": 1.2, "Al*": 0.15, "CCC*": 0.11}, "one_of_its_routes": "Ru(acac)2(CO)2(g) → Ru(s) + 3/2 CCCC* + 6 CO(g) + 7 H2(g)", "steps": [{"step": "Ru(acac)2(CO)2(g) → Ru(acac)2(CO)2*", "values": "as above"}, {"step": "Ru(acac)2(CO)2* → Ru(CH3C(O)CHC(CH2)O)(acac)(CO)2* + H*", "values": "as above"}, {"step": "Ru(CH3C(O)CHC(CH2)O)(acac)(CO)2* → Ru(acac)(CO)2* + CH3C(O)CHC(CH2)O*", "values": "as above"}, {"step": "Ru(acac)(CO)2* → Ru(acac)(CO)* + CO*", "values": "as above"}, {"step": "Ru(acac)(CO)* → Ru(acac)* + CO*", "values": "as above"}, {"step": "Ru(acac)* → Ru(CH3C(O)CHC(CH2)O)* + H*", "values": "as above"}, {"step": "Ru(CH3C(O)CHC(CH2)O)* → Ru* + CH3C(O)CHC(CH2)O*", "values": "as above"}, {"step": "CH3C(O)CHC(CH2)O* → CH2C(O)CHC(CH2)O* + H*", "times": "2", "values": "as above"}, {"step": "CH2C(O)CHC(CH2)O* → CH2C(O)CHC(CH)O* + H*", "times": "2", "values": "as above"}, {"step": "CH2C(O)CHC(CH)O* → CH2CCHC(CH)O* + O*", "times": "2", "values": "as above"}, {"step": "CH2CCHC(CH)O* → CH2CCHCO* + CH*", "times": "2", "values": "as above"}, {"step": "CH2CCHCO* → CHCCHCO* + H*", "times": "2", "values": "as above"}, {"step": "CHCCHCO* → CHCCH* + CO*", "times": "2", "values": "as above"}, {"step": "CHCCH* → CHCC* + H*", "times": "2", "values": "as above"}, {"step": "CHCC* → CCC* + H*", "times": "2", "values": "as above"}, {"step": "CCC* → C2* + C*", "times": "1/2", "values": "as above"}, {"step": "C2* → 2 C*", "times": "1/2", "values": "as above"}, {"step": "CH* → C* + H*", "times": "2", "values": "as above"}, {"step": "CCC* + C* → CCCC*", "times": "3/2", "values": "as above"}, {"step": "C* + O* → CO*", "times": "2", "values": "as above"}, {"step": "CO* → CO(g)", "times": "6", "values": "as above"}, {"step": "2 H* → H2*, with no saddle by assumption", "times": "7", "note": "Many starts of H2* fell apart as they relaxed on the learned potential PET-MAD, so the simulation lets it split and rejoin with no saddle, beside any path that has one. DFT didn't test that.", "reaction_energy_eV": {"rev-vdW-DF2": 0.52, "r²SCAN+rVV10": 0.66, "optB88-vdW": 0.5, "RPBE": 0.49}}, {"step": "H2* → H2(g)", "times": "7", "values": "as above"}, {"step": "Ru* → Ru(s)", "values": "as above"}]}, "by_thermodynamics": {"about": "Each reactant's most favourable overall reaction by itself or with the film, whatever its rate, among the calculated solids and this network's gases, by rev-vdW-DF2's free energy at 300 °C.", "Ru(acac)2(CO)2": {"reaction": "4 RuAl(s) + Ru(acac)2(CO)2(g) → 2 Al2O3(s) + 5 Ru(s) + 17/2 C(s) + 7/2 CH4(g)", "electronic energy, and free energy at 200, 300 and 400 °C with each gas at 1 bar, in eV": {"rev-vdW-DF2": [-18.55, -19.09, -19.15, -19.19], "r²SCAN+rVV10": [-19.54, -20.08, -20.14, -20.18], "optB88-vdW": [-19.44, -19.98, -20.04, -20.08], "RPBE": [-13.99, -14.53, -14.59, -14.63]}, "agreement": "The functionals agree on the sign at 300 °C, where they differ by up to 5.55 eV, or 30% of its mean size."}, "Al(CH3CH(CH2)CH3)3": {"reaction": "2 RuAl(s) + Al(CH3CH(CH2)CH3)3(g) → Ru2Al3(s) + 21/4 C(s) + 27/4 CH4(g)", "electronic energy, and free energy at 200, 300 and 400 °C with each gas at 1 bar, in eV": {"rev-vdW-DF2": [-3.47, -7.3, -8.0, -8.69], "r²SCAN+rVV10": [-3.66, -7.48, -8.19, -8.87], "optB88-vdW": [-3.37, -7.19, -7.9, -8.58], "RPBE": [-3.77, -7.59, -8.3, -8.98]}, "agreement": "The functionals agree on the sign at 300 °C, where they differ by up to 0.40 eV, or 5% of its mean size."}}, "decomposition_in_the_gas": {"method": "Single points in Gaussian bases in our DFT code, on PBE0-D3(BJ) structures, for the single steps that a search with the learned potential OrbMol-v2 found likeliest. Saddles have transition-state theory's rates, and bonds that break without one a ceiling, from rejoining at every collision. The rates are for 10 Pa of the vapour in 100 Pa of N2, and are forward ones alone, so less is lost where the products rejoin. Surfaces, chains and routes of several steps aren't counted, and can be far faster. Against 5 measured rates of silanes' and aluminium alkyls' eliminations at high pressure, the rates were off by a mean factor of 18.1 in ωB97M-V, 19.8 in PBE0-D3(BJ) and 86.0 in r²SCAN-D4. As free-energy barriers, in ωB97M-V, 8 differences between them of over 0.2 eV (0.68 on average) were 29% off, and 100% had the right sign. So ωB97M-V missed our pass mark (tenfold, with differences under 50% off and 85% right in sign). No transition metal's rate was checked, nor the slowing at low pressure. These rates aren't in the simulation.", "Ru(acac)2(CO)2": {"fastest_at_400_°C": "Ru(acac)2(CO)2 → Ru(acac)2(CO) + CO", "log10 of a ceiling on the calculated channels' forward rate per second at 200, 300 and 400 °C": {"ωB97M-V": [0.8, 3.8, 5.8], "PBE0-D3(BJ)": [-1.2, 2.2, 4.5], "r²SCAN-D4": [-3.8, 0.0, 2.6], "ωB97M(2)": [-1.1, 2.2, 4.6], "CCSD(T)": [-0.4, 2.8, 5.1]}}, "Al(CH3CH(CH2)CH3)3": {"fastest_at_400_°C": "Al(CH3CH(CH2)CH3)3 → AlH(CH3CH(CH2)CH3)2 + CH3C(CH2)CH3", "doubts": ["Some of these results are doubtful; see the notes after them."], "log10 of the calculated channels' forward rate per second at 200, 300 and 400 °C": {"ωB97M-V": [1.4, 3.6, 5.1], "PBE0-D3(BJ)": [2.2, 4.3, 5.7], "r²SCAN-D4": [3.6, 5.4, 6.4], "ωB97M(2)": [1.1, 3.3, 4.9], "CCSD(T)": [1.1, 3.3, 4.9]}, "notes_on_the_results": {"doubts": ["This molecule is one of the check's. At 140 °C and high pressure, ωB97M-V's rate for single molecules is 280 times too fast."]}}}}, "simulated_growth": {"about": "Simulated every 25 °C. Growth is the metal's atoms a nm² in the last cycle, and counts from 0.15. It's unlimited, as in chemical vapour deposition, if it's over 30 or if a dose of the precursor by itself still deposits over a quarter as much after 200 to 1,900 s of it, on the shared steps, which lack any traps or routes that this cycle's add. That deposit may then still be changing, by tenfold or more. What one reactant deposits otherwise is named at about that share, and etching is a net loss of the metal. Such rates assume an endless supply of gas. Self-limited growth needn't be saturated, since the cycle may clear the residues that stop a reactant by itself. A window is where growth is self-limited, the metal's share of the deposit is within 9 at.% of the film's, the precursor doesn't go on depositing with its residues, and no foreign solid is named. One is named only if it's favoured at the end of every dose (in unlimited growth, of the precursor's), among the elements and the incomplete set of compounds, nearly all binary, that were calculated. The face also has to hold over one atom a nm² of each of its foreign elements, even if only in whole ligands, so a solid may be favoured within a window too. Of several, the one that gains most for each of its atoms is named, though another may be more stable. All four functionals put every checked deposition from a halide, a carbonyl or RuO4 too far uphill, by about half of its enthalpy's mean size, so a lack of growth, or etching, may be false even where they agree.", "doubt": "The precursor's carbon has no sink in the model's main runs, so any that stays shuts the face, and limits the growth by assumption. A lack of deposition by the precursor alone, or a window's upper end, is therefore no sign that it's stable. In the other limit, if its carbon can also become graphite with no barrier, which may be too easy, the precursor alone first goes on depositing at 450 °C in rev-vdW-DF2. Only bare C atoms and chains become graphite, so any other fragments can jam the face, and delay that by over 100 K.", "rev-vdW-DF2": {"outcomes": {"50 °C": "no growth of RuAl, with solid C favoured", "75 to 125 °C": "no growth of RuAl, with solid Al2O3 favoured", "150 to 175 °C": "the cycles deposit an excess of the co-reactant's metal, with solid Al2O3 favoured", "200 to 250 °C": "no growth of RuAl, with solid Al2O3 favoured", "275 °C": "the cycles deposit an excess of the co-reactant's metal, with solid Al2O3 favoured", "300 °C": "the cycles deposit an excess of the co-reactant's metal, with solid C favoured", "325 to 450 °C": "no growth of RuAl, with solid C favoured", "475 to 500 °C": "no growth of RuAl, with solid C favoured; the co-reactant by itself, from the clean face, goes on depositing its own metal", "525 to 650 °C": "the cycles deposit an excess of the co-reactant's metal, with solid C favoured; the co-reactant by itself, from the clean face, goes on depositing its own metal"}, "°C": [100, 150, 200, 250, 300, 350, 400], "Ru in a cycle": [0, 0, 0, 0, 0, 0, 0], "Al in a cycle": [0, 1.8, 0.045, 0.29, 1.3, 0.15, 0.3], "Ru from the precursor alone, with no sink for its carbon": [0, 0, 0.0056, 0, 0.0059, 0.012, 0], "Ru from the precursor alone, if its residues can form solids, and its carbon graphite, with no barrier": [0, 0, 0.018, 0, 0, 0, 0], "atoms from Al(CH3CH(CH2)CH3)3 alone, in one dose after a long exposure of the clean face": [0, 0, 0.11, 0.03, 0.045, 0.058, 0.075], "still_changing_in_the_last_cycle": "175 to 225 and 275 to 525 °C", "C left in broken ligands by its first dose": [10, 8.5, 7.5, 7.8, 12, 10, 13], "at_400_°C_where_the_cycles_give_no_growth": {"left_on_each_nm2": {"Al*": 14, "CCCC*": 3.9, "Al(CH3CH(CH2)CH3)*": 3.1, "CCC*": 0.25}}}, "r²SCAN+rVV10": {"outcomes": {"50 °C": "no growth of RuAl, with solid C favoured", "75 to 125 °C": "no growth of RuAl, with solid Al2O3 favoured", "150 °C": "the cycles deposit an excess of the co-reactant's metal, with solid Al2O3 favoured", "175 to 200 °C": "the cycles deposit an excess of the co-reactant's metal, with solid Al2O3 favoured; the co-reactant by itself, from the clean face, goes on depositing its own metal", "225 to 275 °C": "no growth of RuAl, with solid Al2O3 favoured", "300 to 325 °C": "the cycles deposit an excess of the co-reactant's metal, with solid Al2O3 favoured", "350 °C": "the cycles deposit an excess of the co-reactant's metal, with solid C favoured", "375 to 475 °C": "no growth of RuAl, with solid C favoured", "500 to 525 °C": "no growth of RuAl, with solid C favoured; the co-reactant by itself, from the clean face, goes on depositing its own metal", "550 to 650 °C": "the cycles deposit an excess of the co-reactant's metal, with solid C favoured; the co-reactant by itself, from the clean face, goes on depositing its own metal"}, "°C": [100, 150, 200, 250, 300, 350, 400], "Ru in a cycle": [0, 0, 0, 0, 0, 0, 0], "Al in a cycle": [0.33, 1.0, 6.5, 0.21, 1.5, 1.9, 0], "Ru from the precursor alone, with no sink for its carbon": [0, 0, 0, 0, 0, 0, 0], "Ru from the precursor alone, if its residues can form solids, and its carbon graphite, with no barrier": [0, 0, 0, 0.018, 0, 0, 0], "atoms from Al(CH3CH(CH2)CH3)3 alone, in one dose after a long exposure of the clean face": [0, 0, 0.17, 0.021, 0.029, 0.019, 0.0082], "still_changing_in_the_last_cycle": "100 to 125, 175 to 225 and 275 to 375 °C", "C left in broken ligands by its first dose": [11, 9.8, 7.7, 7.1, 9.8, 12, 11], "at_400_°C_where_the_cycles_give_no_growth": {"left_on_each_nm2": {"Al*": 14, "CCCC*": 3.8, "Al(CH3CH(CH2)CH3)*": 3.1, "CCC*": 0.14}}}, "optB88-vdW": {"outcomes": {"50 °C": "no growth of RuAl, with solid C favoured", "75 to 200 °C": "no growth of RuAl, with solid Al2O3 favoured", "225 to 275 °C": "no growth of RuAl, with solid Al2O3 favoured; the co-reactant by itself, from the clean face, goes on depositing its own metal", "300 °C": "the cycles deposit an excess of the co-reactant's metal, with solid Al2O3 favoured", "325 °C": "the cycles deposit an excess of the co-reactant's metal, with solid C favoured", "350 to 425 °C": "no growth of RuAl, with solid C favoured", "450 to 500 °C": "no growth of RuAl, with solid C favoured; the co-reactant by itself, from the clean face, goes on depositing its own metal", "525 to 650 °C": "the cycles deposit an excess of the co-reactant's metal, with solid C favoured; the co-reactant by itself, from the clean face, goes on depositing its own metal"}, "°C": [100, 150, 200, 250, 300, 350, 400], "Ru in a cycle": [0, 0, 0, 0, 0, 0, 0], "Al in a cycle": [0, 0.58, 0.15, 0.22, 1.8, 0.26, 0.32], "Ru from the precursor alone, with no sink for its carbon": [0, 0, 0, 0, 0, 0, 0], "Ru from the precursor alone, if its residues can form solids, and its carbon graphite, with no barrier": [0, 0, 0.018, 0, 0, 0, 0], "atoms from Al(CH3CH(CH2)CH3)3 alone, in one dose after a long exposure of the clean face": [0, 0, 0.13, 0.21, 0.12, 0.074, 0.079], "still_changing_in_the_last_cycle": "125 to 525 °C", "C left in broken ligands by its first dose": [9.7, 8.3, 8.0, 9.1, 12, 10, 12], "at_400_°C_where_the_cycles_give_no_growth": {"left_on_each_nm2": {"Al*": 14, "CCCC*": 4.2, "Al(CH3CH(CH2)CH3)*": 3.0, "Al(acac)*": 0.12}}}, "RPBE": {"outcomes": {"50 to 125 °C": "no growth of RuAl", "150 °C": "no growth of RuAl, with solid Al4C3 favoured", "175 °C": "the cycles deposit an excess of the co-reactant's metal, with solid Al4C3 favoured", "200 to 600 °C": "no growth of RuAl, with solid C favoured", "625 to 650 °C": "no growth of RuAl, with solid C favoured; the co-reactant by itself, from the clean face, goes on depositing its own metal"}, "°C": [100, 150, 200, 250, 300, 350, 400], "Ru in a cycle": [0, 0, 0, 0, 0, 0, 0], "Al in a cycle": [0, 0.37, 0.01, 0.0067, 0.0088, 0.012, 0.025], "Ru from the precursor alone, with no sink for its carbon": [0, 0, 0, 0, 0, 0, 0], "Ru from the precursor alone, if its residues can form solids, and its carbon graphite, with no barrier": [0, 0, 0, 0, 0, 0, 0], "still_changing_in_the_last_cycle": "125, 200, 450 to 500 and 550 to 650 °C", "C left in broken ligands by its first dose": [0, 0, 0, 0, 0, 0, 0], "at_400_°C_where_the_cycles_give_no_growth": {"left_on_each_nm2": {"Al*": 14, "C*": 4.0, "Al(CH3CH(CH2)CH3)*": 1.3}}}, "rev-vdW-DF2, if every adsorbate crowds every other": {"50 to 275 °C": "no growth of RuAl, with solid Al2O3 favoured", "300 to 650 °C": "no growth of RuAl, with solid C favoured"}}, "one_simulated_cycle": {"about": "Cycle 100 of rev-vdW-DF2's simulation at 400 °C, on each nm². Only the largest amounts are given.", "doses": [{"dose": "Ru(acac)2(CO)2", "gases_given_off_less_taken_up": {}, "left_after_its_purge": {"Al*": 14, "CCCC*": 3.9, "Al(CH3CH(CH2)CH3)*": 3.1, "CCC*": 0.25}, "change_in_solids": {}}, {"dose": "Al(CH3CH(CH2)CH3)3", "gases_given_off_less_taken_up": {"CH3C(CH2)CH3(g)": 0.87, "H2(g)": 0.42, "Al(CH3CH(CH2)CH3)3(g)": -0.3, "CH3CH(CH3)CH3(g)": 0.018}, "left_after_its_purge": {"Al*": 14, "CCCC*": 3.9, "Al(CH3CH(CH2)CH3)*": 3.1, "CCC*": 0.25}, "change_in_solids": {"Al(s)": 0.29}}]}, "simulated_window_up_to_400_°C": {"rev-vdW-DF2": "none", "r²SCAN+rVV10": "none", "optB88-vdW": "none", "RPBE": "none", "agreement": "No functional has one.", "rev-vdW-DF2, if every adsorbate crowds every other": "none"}}